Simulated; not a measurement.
{"formula": "ThNF", "space_group": "R-3m", "property": "quasiparticle band gap", "method": {"name": "G₀W₀ from r²SCAN with the DFT code's correction for the incomplete basis and the self-energy's off-diagonal terms, without phonons or spin–orbit coupling, but for the values that name the coupling", "program": "The DFT code, with the basis correction and the off-diagonal terms from", "known_error": "In our tests on 3 compounds of La or Th, G₀W₀ from r²SCAN with the basis correction and the off-diagonal terms missed 3 measured band gaps by 0.4 eV on average (by 7% in the median) and by 0.6 at worst, and was always too wide. Spin–orbit coupling was included in those tests."}, "notes": ["For the gap with spin–orbit coupling, each band edge is moved as the coupling moves it in r²SCAN.", "Excitons absorb light below this gap: in our calculations on halides by 0.1 eV in a network with a narrow gap, as in PbI₂, and by 0.5 to 2.3 eV where the gap is wide or the complexes are separate, as in NaCl, LiF and Cs₂TiBr₆.", "Coordinates of k are in the reciprocal axes of the conventional cell."], "values": {"band_gap_eV": 3.57, "gap_type": "direct", "valence_top_at": "near k = (0.33, 0.34, 0.15)", "conduction_bottom_at": "near k = (0.33, 0.34, 0.15)", "least_direct_gap_eV": 3.57, "numerical_error_eV": 0.26, "quasiparticle_weight_at_valence_top": 0.78, "quasiparticle_weight_at_conduction_bottom": 0.81, "gap_between_the_same_states_in_r²SCAN_eV": 2.58, "gap_between_the_same_states_with_bare_exchange_eV": 10.2, "band_gap_with_spin_orbit_eV": 3.55, "least_direct_gap_with_spin_orbit_eV": 3.55}, "measured": ["Measured: band gap 3.0 eV (approximate experimental value)."], "structure": {"cell": {"a": 4.008, "c": 20.323}, "sites": [["Th", "6c", 0, 0, 0.2387], ["N", "6c", 0, 0, 0.1223], ["F", "6c", 0, 0, 0.3681]], "relaxed_in": "r²SCAN", "starting_structure": "a calculated one from the Materials Project"}, "ground_state": {"method": "r²SCAN", "program": "dft", "energy_above_hull_meV_per_atom": 0, "band_gap_eV": 2.58, "band_gap_with_spin_orbit_eV": 2.56, "magnetic_order": "none"}, "notes_on_the_results": {"notes": ["On 64 k-points, with the screening and the empty bands cut off at 100 eV, G₀W₀'s gap is an unconverged 3.45 eV between the two states that form the edges with the basis correction, but before the bands mix. Extrapolating the mesh, from 32 and 64 points, changes that by −0.02 eV. The DFT code's own correction for the incomplete basis, taken from two further runs on that finer mesh, one without it and one with it and with the program's own choice of bands and screening cutoff, changes it by +0.21 eV. The self-energy's off-diagonal terms, which let the bands mix, are from one more run on that mesh, with more bands, and change the gap by −0.07 eV. An edge lies between the mesh's points, where the correction is interpolated. The numerical error is about ±0.26 eV, mostly from the basis. The basis's share of that error isn't measured for this crystal, but is taken as 40% of the correction, and at least 0.25 eV. That of the mixing is taken as 2% of the gap.", "r²SCAN can mix the empty f levels of Th with the d levels, which the off-diagonal terms can undo. For Th the effect of those terms is less sure, and may be overstated.", "The weights Z, the gaps between the same states and any remark on the bands' order are for the states before they mix.", "The compact f levels of Th converge very slowly with the basis in GW, so where they form a band edge, the gap rests on the DFT code's correction for that basis, and may be off by a few tenths of an eV.", "The quasiparticle equation is linearised, but for the off-diagonal terms' effect, which is the difference between its roots with and without them. The weights Z are from the runs without the basis correction.", "The DFT code gives the quasiparticle levels and their correction for the basis, and our own scripts extrapolate them in k-points and interpolate them onto a denser mesh of k-points."]}, "run_times": {"this_property": ["G₀W₀@r²SCAN quasiparticle energies with their ground state, 2 runs (6 atoms, 238 bands, 100 eV screening cutoff): 15 s (32 k-points) and 29 s (64 k-points) on 4 vCPUs (Intel Xeon).", "r²SCAN single point with band energies, 2 runs (6 atoms, 108 k-points): 4 s (bands at 10 k-points) and 8 s (bands at 2 k-points) on 4 vCPUs (Intel Xeon).", "G₀W₀@r²SCAN quasiparticle energies without the basis correction, with their ground state (6 atoms, 64 k-points, 238 bands, 100 eV screening cutoff): 19 s on 4 vCPUs (Intel Xeon).", "G₀W₀@r²SCAN quasiparticle energies with the basis correction, with their ground state (6 atoms, 64 k-points, 184 bands, 101 eV screening cutoff): 21 s on 4 vCPUs (Intel Xeon).", "G₀W₀@r²SCAN quasiparticle energies with the basis correction and off-diagonal terms, with their ground state (6 atoms, 64 k-points, 230 bands, 101 eV screening cutoff): 90 s on 4 vCPUs (Intel Xeon).", "r²SCAN+SOC single point with band energies (6 atoms, 108 k-points, with a search for the band edges over many further k-points): 5 s on 16 vCPUs (AMD EPYC).", "Together these used 14 vCPU-minutes."]}}